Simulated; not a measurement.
{"formula": "FeCoIr3", "space_group": "R3m", "property": "relaxed structure and formation energy", "method": {"name": "r²SCAN", "program": "dft", "known_error": "On magnetic metals in our tests, it missed measured formation enthalpies by 0.08 eV per atom and volumes by 2% on average. Its competing phases and elements may have used any of our builds. Put on one zero, their energies agreed within 0.13 meV per atom in nine of ten, but about one magnetic run in fifty ended in another state."}, "notes": ["A learned potential took the relaxation's first steps, and DFT finished it. No distortion of lower symmetry was looked for, except any that an order of spins or orbitals brings, so the crystal may be unstable against one.", "The values with spin–orbit coupling rest on a further run, with no atom moved and the spins started along c. All the others leave it out.", "The hull is built from a list of measured and predicted phases of these elements, in the same method. Most of those were relaxed by a learned potential and then loosely by DFT, which in a few left the potential's cell as it was.", "In our tests the cohesive energies of 22 transition metals missed by 0.4 eV per atom on average, and a compound carries its elements' errors in proportion.", "The states at the Fermi level are averaged over about 0.1 eV.", "A label such as Ir1 counts that element's sites, in the structure's order.", "The formation energy is relative to ferromagnetic bcc Fe, ferromagnetic fcc Co (lower in r²SCAN than its usual form) and fcc Ir.", "Our list of phases has no other structure of this formula, so none was compared.", "r²SCAN puts the magnetic metals Cr, Fe and Co too low in energy beside many of their compounds, so one that has been made can seem unstable, most of all where that element is among its competing phases. In our tests, the formation energies of CoSb, Co₂P, Zr₂Co, HfCo₂, FeGe, FeSi and Cr₃Si lay about 0.1 to 0.2 eV per atom above measured ones, but those of Pt's alloys with Cr or Fe (CrPt₃, FePt, FePt₃ and Fe₃Pt) lay about as far below.", "r²SCAN can give a metal moments that are too large, or that the real one lacks, and can choose the wrong order."], "values": {"formation_energy_eV_per_atom": -0.018, "energy_above_hull_meV_per_atom": 81, "cohesive_energy_eV_per_atom": 6.17, "band_gap_eV": 0.0, "states_at_fermi_level_per_eV_per_atom": 0.95, "unenhanced_sommerfeld_coefficient_mJ_per_K2_per_mol_of_atoms": 2.25, "density_g_per_cm3": 17.27, "volume_Å3_per_atom": 13.29, "magnetic_order": "ferrimagnetic", "kind_of_order_is_decided_in_this_method": true, "net_moment_μB_per_formula_unit": 0.9, "formation_energy_with_spin_orbit_eV_per_atom": -0.025, "band_gap_with_spin_orbit_eV": 0.0, "states_at_fermi_level_with_spin_orbit_per_eV_per_atom": 0.97, "dimensions_of_bonding": 3, "is_polar": true, "nearest_neighbours_Å": {"Co–Ir": 2.58, "Fe–Ir": 2.61}, "neighbours": {"Fe": "6 Ir (3 at 2.61 and 3 at 2.62 Å) and 6 Fe at 2.68 Å [cuboctahedron]", "Co": "6 Ir (3 at 2.58 and 3 at 2.61 Å) and 6 Co at 2.68 Å [cuboctahedron]", "Ir1": "3 Fe at 2.61 Å and 9 Ir (6 at 2.68 and 3 at 2.77 Å) [cuboctahedron]", "Ir2": "3 Co at 2.61 Å, 3 Fe at 2.62 Å and 6 Ir at 2.68 Å [cuboctahedron]", "Ir3": "3 Co at 2.58 Å and 9 Ir (6 at 2.68 and 3 at 2.77 Å) [cuboctahedron]"}, "lowest_mixture_of_other_formulas": [{"formula": "FeIr7", "space_group": "Fm-3m", "share_of_atoms": 0.686, "formation_energy_eV_per_atom": -0.071, "structure_is_from": "Alexandria"}, {"formula": "Fe3Co4", "space_group": "I4/mmm", "share_of_atoms": 0.267, "formation_energy_eV_per_atom": -0.189, "structure_is_from": "Alexandria"}, {"formula": "Co", "share_of_atoms": 0.048}], "energy_above_that_mixture_meV_per_atom": 81}, "structure": {"cell": {"a": 2.682, "c": 32.022}, "sites": [["Fe", "3a", 0, 0, 0], ["Co", "3a", 0, 0, 0.2018], ["Ir", "3a", 0, 0, 0.3989], ["Ir", "3a", 0, 0, 0.6006], ["Ir", "3a", 0, 0, 0.8041]], "relaxed_in": "r²SCAN", "before_relaxation": {"source": "a calculated one from the Alexandria database", "space_group": "R3m", "cell": {"a": 2.694, "c": 32.124}, "sites": [["Fe", "3a", 0, 0, 0], ["Co", "3a", 0, 0, 0.2013], ["Ir", "3a", 0, 0, 0.3987], ["Ir", "3a", 0, 0, 0.6004], ["Ir", "3a", 0, 0, 0.8037]]}}, "run_times": {"relaxation_and_ground_state": ["The learned potential PET-OMat, first guess at the structure, which DFT may not use (5 atoms): 6 s on 4 vCPUs (Intel Xeon).", "r²SCAN single point, 12 runs: from 9 s (5 atoms, 169 k-points, spin-polarised) to 1.8 min (5 atoms, 1,568 k-points, spin-polarised) on 4 vCPUs, summing to 6.4 min.", "r²SCAN single point, 6 runs (spin-polarised, light settings): from 23 s (10 atoms, 392 k-points) to 3.8 min (20 atoms, 400 k-points) on 16 vCPUs (AMD EPYC), summing to 7.7 min.", "r²SCAN relaxation, 5 runs (spin-polarised): from 10 s (5 atoms, 675 k-points, 4 steps) to 43 s (10 atoms, 360 k-points, 6 steps) on 16 vCPUs (AMD EPYC), summing to 1.8 min.", "r²SCAN single point with band energies (5 atoms, 1,568 k-points, bands at 315 k-points, spin-polarised): 21 s on 16 vCPUs (AMD EPYC).", "r²SCAN single point with density of states (5 atoms, 289 k-points, 2,312-point k-mesh for the density of states, spin-polarised): 1.7 min on 4 vCPUs (Intel Xeon).", "r²SCAN+SOC single point with density of states (5 atoms, 289 k-points, 2,312-point k-mesh for the density of states): 25 s on 16 vCPUs (AMD EPYC).", "Together these used 3.3 vCPU-hours."]}}